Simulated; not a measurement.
{"formula": "CuZn2InSe4", "space_group": "I-42m", "property": "point defect", "of": {"defect": "Cu on Zn's site"}, "method": {"name": "r²SCAN supercell at one k-point, searched from several starting structures in PBEsol, corrected for its size, and set against HSE06's band edges", "program": "VASP 6.6.1, with our DFT code for the band edges and the permittivity, and pydefect 0.10.1 for the correction", "known_error": "This sort of defect wasn't checked systematically, but donors' levels deeper than 0.1 eV were 0.4 eV from measured ones on average, and anion vacancies' 0.6 eV; formation energies were 0.5 eV off for Schottky and Frenkel pairs, nearly all in halides, and a like calculation of neutral oxygen vacancies was 0.8 eV off."}, "notes": ["Charges from +1 to −3 were calculated, in a supercell of 48 atoms whose images lie 10.7 Å apart. There, at one mean-value k-point, away from Γ, VASP relaxed 15 defect structures with PBEsol, and then, with r²SCAN, the best at each charge that the defect held. A relaxation stops, often at its first step in the second functional, once it is predicted to gain under 4 meV more in the first or 8 meV in the second, and that gain is counted. One that runs out of steps may have up to 50 meV left. The size correction (after Kumagai and Oba) uses a static permittivity of 11.0 to 11.2 by axis.", "Where Cu has a partly filled d or f shell, its levels are less sure, since r²SCAN misplaces such a shell.", "The remaining notes are on the crystal's structure and ground state.", "r²SCAN puts Cu's and Ag's filled d levels too high, so such a compound's gap is typically 0.6 to 1.1 eV too narrow, and can close."], "caution": "Some of these results are doubtful; see the notes after them.", "values": {"host_band_gap_eV": 1.43, "stable_charges": [0, -1], "transition_levels": [{"charges": "0/-1", "above_valence_band_eV": 0.68, "below_conduction_band_eV": 0.76}], "formation_energy_with_fermi_level_at_valence_band_top_eV": {"0": 0.18, "-1": 0.86}, "formation_energy_with_fermi_level_in_mid_gap_eV": 0.15, "growth_for_these_energies": {"favours_the_defect": "most", "chemical_potentials_from_elements_at_0_K_eV": {"Cu": -0.41, "Zn": -1.66}, "in_equilibrium_with": ["the phases into which the crystal would decompose, in its place", "solid ZnSe from the Materials Project", "solid Cu₂InSe₃ from OQMD"]}, "opposite_growth": {"chemical_potentials_from_elements_at_0_K_eV": {"Cu": 0.0, "Zn": -0.83}, "in_equilibrium_with": ["the phases into which the crystal would decompose, in its place", "elemental Cu", "solid ZnSe from the Materials Project", "solid ZnIn₂Se₄ from the Materials Project"], "adds_to_formation_energy_eV": 0.42}, "unpaired_electrons": {"0": 1, "-1": 0}}, "structure": {"cell": {"a": 5.735, "c": 11.497}, "sites": [["Cu", "2a", 0, 0, 0], ["Zn", "4d", 0, 0.5, 0.25], ["In", "2b", 0, 0, 0.5], ["Se", "8i", 0.2356, 0.2356, 0.1284]], "relaxed_in": "r²SCAN", "starting_structure": "a calculated one from the Materials Project"}, "ground_state": {"method": "r²SCAN", "program": "our DFT code", "energy_above_hull_meV_per_atom": 5, "magnetic_order": "none"}, "notes_on_the_results": {"notes": ["Aligned by the mean electrostatic potential, HSE06's valence-band top lies 0.54 eV below r²SCAN's, and its conduction-band bottom 0.18 eV above r²SCAN's, whose gap is 0.71 eV with the supercell's settings. Unless it is said below, a deep level stays put while those edges move, so its depth changes by that edge's shift.", "At a charge of −1, it has 4 Se at 2.41 Å, where Zn had 4 Se at 2.47 Å. At a charge of 0, with one unpaired electron and 47% of the atoms' spin on four Cu, it has 4 Se at 2.40 to 2.42 Å, where Zn had 4 Se at 2.47 Å.", "These energies put the crystal 5 meV per atom above its competing phases of other formulas, which is within the functional's error, so it is taken as level with them, which narrows the chemical potentials' range or fixes them.", "The following capture's numbers are only for information, and aren't settled, since its level may in truth be shallow. At a charge of 0 the defect can capture an electron from the conduction-band bottom, which frees 0.75 eV. The atoms then move, by 0.8 amu^½ Å in mass-weighted distance, and give 0.08 eV to phonons, so the emission peaks at 0.68 eV. Of that relaxation, 0.05 eV is the correction for the cell's size, mostly for the ions' polarisation beyond it. The motion and its forces are only those within the cell. They relax too little within the cell for the phonons' energy to be told from noise, but by a classical estimate the band is 0.15 eV wide at half its height at 300 K. As it came, that energy is 23 meV, for a Huang–Rhys factor of 3.3, which is only for information. The two states' parabolas cross 1.5 eV up, which is the classical barrier to capture without light. Any error in HSE06's gap passes into these energies.", "These numbers aren't settled, and are only for information. With the Fermi level at the valence-band top, the formation energy came out at 1.04 eV at a charge of +1 and 5.74 eV at −3.", "With the Fermi level less than 0.57 eV below the conduction-band bottom its energy is below zero, so it would form until it had pushed the Fermi level back.", "The depth of the level (0/−1) is nearly all the valence-band top's move to HSE06's and the size correction, so it may in truth be shallow. Only the nearest neighbours are listed, so longer bonds may be left out."]}, "run_times": {"this_property": ["Our DFT code, r²SCAN single point (8 atoms, 75 k-points): 10 s on 4 vCPUs (AMD EPYC).", "Our DFT code, HSE06 single point (8 atoms, 75 k-points): 33 s on 16 vCPUs (AMD EPYC).", "Our DFT code, r²SCAN single point with band energies (8 atoms, 5×5×5 k-mesh, bands at 4 k-points): 12 s on 4 vCPUs (AMD EPYC).", "Our DFT code, r²SCAN DFPT Γ-point phonons, permittivity and Born charges with their ground state (8 atoms, 200 k-points, further k-points of its own for the field's response): 70 s on 16 vCPUs (AMD EPYC).", "pydefect, finite-size charge corrections, 21 runs: 2 to 3 s each on 4 vCPUs, summing to 44 s.", "Its runs, timed or not, include those on the perfect crystal, and any on an element, but not those behind its hull of competing phases."]}}